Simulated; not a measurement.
{"formula": "PdCrTaO6", "space_group": "P4_2nm", "property": "orbital make-up of the electronic states", "method": {"name": "r²SCAN+U (U = 1 eV on Cr), with Löwdin's projections of the states", "program": "our DFT code", "known_error": "In our tests on eleven compounds of Cr to Ni, VASP's U, which acts on other orbitals than our DFT code's, gave the d states 1 to 9 points more of the valence edge, in one made the lowest empty state another band's, and moved the d states' centre up by up to 0.4 eV and the anion's p down by up to 0.6 in the five where those were compared, while another choice of orbitals often changes a share by 10 to 60% of itself."}, "notes": ["Our DFT code projects the states on free atoms' orbitals, made orthogonal by Löwdin's method, and our own script averages over energy, so counts and shares are approximate.", "A shell's centre is the mean energy of the middle 80% of its filled states, over all its element's atoms, and its marks are the means around their 10% and 90% points. Its count includes its share of the bonds, so a formally empty shell has one too.", "What a shell has below the lowest energy that is counted, as in the 2s bands of N, O and F, is left out, so its count can be short.", "Energies are from the valence-band top, and states are counted down to −12 eV. A shell may have gaps between its marks, so its centre is a mean and needn't be a level. Weight in a distant band can pull a mark far out, and the centre too.", "The U lowers the filled states of the shell that it acts on and raises the empty ones, so these figures depend on its size.", "The shares of the highest filled and the lowest empty state are means over any states that are degenerate with them. Those within 0.3 eV can differ, since a flatter band nearby can outweigh that state.", "The rest of the states lies in shells that aren't named, such as most elements' outer s, or in no orbital, as between the atoms. Most metals' empty p shells aren't projected on, so their neighbours' counts and shares take in part of that weight.", "These states are calculated without spin–orbit coupling, which would split Ta 5d.", "The remaining notes are on the crystal's structure and ground state.", "In our tests on oxides, the gap in r²SCAN with a U missed measured ones by 0.5 eV on average, and was about as often too wide as too narrow.", "r²SCAN+U can choose the wrong magnetic order, or give one to a crystal that really has none."], "structure": {"cell": {"a": 4.612, "c": 9.13}, "sites": [["Pd", "2a", 0, 0, 0], ["Cr", "2a", 0, 0, 0.3339], ["Ta", "2a", 0, 0, 0.6654], ["O", "4c", 0.1934, 0.1934, 0.1695], ["O", "4c", 0.1955, 0.1955, 0.5022], ["O", "4c", 0.1974, 0.1974, 0.8293]], "relaxed_in": "r²SCAN+U (U = 1 eV on Cr)", "starting_structure": "a calculated one from the Alexandria database"}, "values": {"filled_shells": {"Pd 4d": {"electrons_per_atom": 7.8, "centre_eV": -4.26, "lower_mark_eV": -6.7, "upper_mark_eV": -1.3}, "Cr 3d": {"electrons_per_atom": 4.0, "centre_eV": -2.41, "lower_mark_eV": -5.7, "upper_mark_eV": -0.3}, "Ta 5d": {"electrons_per_atom": 2.3, "centre_eV": -4.76, "lower_mark_eV": -6.8, "upper_mark_eV": -2.0}, "O 2p": {"electrons_per_atom": 4.9, "centre_eV": -3.63, "lower_mark_eV": -6.3, "upper_mark_eV": -1.2}}, "shares_within_0.3_eV_of_the_valence_band_top_percent": {"O 2p": 48, "Cr 3d": 41, "Pd 4d": 7, "Ta 5d": 1, "the rest": 3}, "shares_within_0.3_eV_of_the_conduction_band_bottom_percent": {"Pd 4d": 38, "O 2p": 29, "Ta 5d": 15, "Cr 3d": 9, "the rest": 8}, "shares_of_the_highest_filled_state_percent": {"O 2p": 51, "Cr 3d": 37, "Pd 4d": 8, "Ta 5d": 1, "the rest": 3}, "shares_of_the_lowest_empty_state_percent": {"Pd 4d": 37, "O 2p": 23, "Ta 5d": 19, "Cr 3d": 13, "the rest": 8}}, "ground_state": {"method": "r²SCAN+U", "program": "our DFT code", "energy_above_hull_meV_per_atom": 15, "magnetic_order": "antiferromagnetic"}, "run_times": {"this_property": ["Our DFT code, r²SCAN+U single point with density of states (36 atoms, 112 k-points, 432-point k-mesh for the density of states, spin-polarised): 6.5 min on 16 vCPUs (AMD EPYC)."]}}